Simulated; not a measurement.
{"formula": "Sc4GeTe4", "space_group": "C2/m", "property": "band gap", "method": {"name": "HSE06, without phonons or spin–orbit coupling, but for the values that name the coupling", "program": "dft", "known_error": "In our tests HSE06 closed several narrow gaps, of up to 0.3 eV, and an optical one of 0.75 eV. A zero can also be false where the real crystal has a lower symmetry."}, "notes": ["The calculation keeps the crystal's symmetry, so it could miss a gap that needs orbitals or charges to order, or atoms to pair."], "structure": {"cell": {"a": 13.596, "b": 4.059, "c": 10.013, "beta": 120.19}, "sites": [["Sc", "4i", 0.1911, 0, 0.2891], ["Sc", "4i", 0.4105, 0, 0.0923], ["Ge", "2a", 0, 0, 0], ["Te", "4i", 0.1949, 0, 0.799], ["Te", "4i", 0.3987, 0, 0.5968]], "relaxed_in": "r²SCAN+rVV10", "starting_structure": "a calculated one from the Alexandria database"}, "values": {"band_gap_eV": 0.0, "band_gap_with_spin_orbit_eV": 0.0}, "ground_state": {"method": "r²SCAN+rVV10", "program": "dft", "energy_above_hull_meV_per_atom": 3, "band_gap_eV": 0.0, "band_gap_with_spin_orbit_eV": 0.0, "magnetic_order": "none"}, "notes_on_the_results": {"notes": ["The valence and conduction bands overlap, by at least 0.21 eV.", "When HSE06 is made self-consistent with spin–orbit coupling, any gap is still under 0.05 eV.", "The remaining notes are on the crystal's structure and ground state.", "Spin–orbit coupling takes the ground state's density of states at the Fermi level from 0.09 to 0.12 per eV per atom."]}, "run_times": {"this_property": ["HSE06 single point with band energies (9 atoms, 81 k-points, bands at 3 k-points): 1.7 min on 16 vCPUs (AMD EPYC).", "HSE06+SOC single point with band energies (9 atoms, 81 k-points, bands at 2 k-points): 7.5 min on 32 vCPUs (AMD EPYC).", "Together these used 4.4 vCPU-hours."]}}